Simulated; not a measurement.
{"formula": "LaCrO4", "space_group": "P2_1/c", "property": "phonon spectrum", "method": {"name": "harmonic phonons by finite displacements in r²SCAN+U", "program": "The DFT code for the forces and phonopy 4.13 for the interpolation, with our own scripts for the force constants and sums", "known_error": "In our tests of r²SCAN on magnetic insulators, mostly with a U, the highest optical frequency at Γ, without any longitudinal shift, was typically 1% from the measured one and at worst 35% (17 crystals), and the entropy, which lacks the spins' part, up to 22% too low (4)."}, "notes": ["The force constants are from frozen waves at 8 distinct wavevectors, on a superlattice that is at least 13 Å across.", "The LO–TO splitting is from Born charges and ε∞ found by perturbation theory with PBEsol+U, on the crystal as relaxed in PBEsol+U, with a U of 2.8 eV on Cr, so the longitudinal modes and the highest frequency are less sure than the rest.", "The optical frequencies at Γ are without the shift of the longitudinal modes.", "The sums over the modes are given whether or not the crystal survives to each temperature, and leave out anharmonicity, thermal expansion and the spins' part.", "An instability between the calculated wavevectors could be missed, as could a weak one to a uniform strain.", "The Debye temperature is that of a Debye spectrum with the same mean frequency, and can lie far from the usual one, which rests on the sound waves.", "The dispersion's lines are in the reciprocal axes of the conventional cell, and run from Γ up to the wave that doubles the primitive cell. A point with * is interpolated, which is least sure for the lowest branches, and can make a real mode imaginary. At ζ = 0 the longitudinal modes have their shift for that direction.", "Wavevectors q are in the reciprocal axes of the conventional cell.", "The remaining notes are on the crystal's structure and ground state.", "r²SCAN+U can choose the wrong magnetic order, or give one to a crystal that really has none."], "caution": "The crystal's structure or ground state is in some doubt; see the notes after the results.", "values": {"has_imaginary_modes": false, "highest_frequency_cm-1": 932, "optical_frequencies_at_gamma_cm-1": [67, 74, 79, 88, 92, 97, 102, 104, 113, 118, 126, 129, 132, 144, 151, 156, 156, 161, 164, 166, 168, 180, 188, 200, 200, 210, 215, 230, 231, 242, 246, 250, 256, 275, 287, 291, 292, 303, 330, 333, 351, 356, 363, 372, 373, 386, 388, 412, 417, 428, 432, 437, 463, 710, 729, 740, 760, 790, 793, 803, 817, 817, 827, 832, 839, 848, 862, 863, 864], "highest_longitudinal_frequency_at_gamma_cm-1": 908, "frequencies_at_zone_boundary_cm-1": {"q = (0, 0, 1/2)": [49, 49, 62, 62, 78, 78, 84, 84, 101, 101, 112, 112, 136, 136, 139, 139, 149, 149, 157, 157, 170, 170, 174, 174, 192, 192, 198, 198, 208, 208, 232, 232, 233, 233, 242, 242, 284, 284, 297, 297, 312, 312, 343, 343, 375, 375, 378, 378, 388, 388, 414, 414, 433, 433, 451, 451, 703, 703, 766, 766, 801, 801, 809, 809, 826, 826, 850, 850, 854, 854, 885, 885], "q = (0, 1/2, 0)": [50, 50, 63, 63, 76, 76, 101, 101, 103, 103, 107, 107, 121, 121, 135, 135, 144, 144, 148, 148, 161, 161, 183, 183, 195, 195, 204, 204, 213, 213, 227, 227, 245, 245, 250, 250, 274, 274, 317, 317, 324, 324, 346, 346, 358, 358, 374, 374, 384, 384, 412, 412, 433, 433, 452, 452, 729, 729, 782, 782, 801, 801, 808, 808, 834, 834, 842, 842, 851, 851, 864, 864], "q = (0, 1/2, 1/2)": [57, 57, 76, 76, 85, 85, 95, 95, 104, 104, 116, 116, 120, 120, 126, 126, 154, 154, 162, 162, 174, 174, 174, 174, 187, 187, 208, 208, 211, 211, 224, 224, 231, 231, 244, 244, 287, 287, 295, 295, 328, 328, 340, 340, 368, 368, 370, 370, 399, 399, 409, 409, 439, 439, 441, 441, 718, 718, 764, 764, 803, 803, 807, 807, 829, 829, 847, 847, 859, 859, 877, 877], "q = (1/2, 0, 0)": [59, 69, 71, 80, 86, 87, 102, 102, 115, 118, 120, 126, 127, 129, 137, 150, 151, 152, 156, 160, 168, 176, 179, 179, 193, 196, 196, 202, 212, 222, 224, 230, 236, 242, 244, 259, 277, 287, 302, 305, 310, 324, 348, 354, 360, 361, 363, 365, 380, 382, 388, 391, 435, 437, 441, 484, 701, 730, 730, 771, 779, 790, 794, 819, 821, 826, 828, 842, 845, 862, 888, 932], "q = (1/2, 0, 1/2)": [61, 61, 64, 64, 94, 94, 103, 103, 103, 103, 121, 121, 127, 127, 140, 140, 146, 146, 164, 164, 171, 171, 182, 182, 195, 195, 204, 204, 210, 210, 228, 228, 237, 237, 250, 250, 285, 285, 304, 304, 314, 314, 345, 345, 360, 360, 372, 372, 377, 377, 385, 385, 439, 439, 466, 466, 729, 729, 746, 746, 792, 792, 801, 801, 826, 826, 833, 833, 849, 849, 908, 908], "q = (1/2, 1/2, 1/2)": [69, 69, 88, 88, 93, 93, 101, 101, 112, 112, 117, 117, 131, 131, 137, 137, 156, 156, 156, 156, 173, 173, 183, 183, 190, 190, 207, 207, 213, 213, 219, 219, 244, 244, 254, 254, 277, 277, 303, 303, 330, 330, 336, 336, 364, 364, 367, 367, 380, 380, 385, 385, 445, 445, 460, 460, 731, 731, 752, 752, 786, 786, 810, 810, 823, 823, 838, 838, 847, 847, 900, 900], "q = (1/2, 1/2, 0)": [79, 79, 89, 89, 95, 95, 105, 105, 110, 110, 118, 118, 132, 132, 137, 137, 144, 144, 161, 161, 174, 174, 182, 182, 194, 194, 206, 206, 218, 218, 228, 228, 233, 233, 258, 258, 277, 277, 304, 304, 327, 327, 347, 347, 360, 360, 366, 366, 380, 380, 391, 391, 434, 434, 458, 458, 715, 715, 750, 750, 784, 784, 800, 800, 830, 830, 840, 840, 860, 860, 903, 903]}, "dispersion_cm-1": {"(ζ, 0, 0)": {"ζ = 0": [0, 0, 0, 67, 74, 79, 88, 92, 97, 102, 104, 113, 118, 129, 132, 136, 144, 154, 156, 156, 161, 164, 167, 180, 188, 200, 200, 201, 210, 230, 231, 237, 242, 250, 256, 268, 275, 287, 291, 292, 303, 330, 333, 353, 356, 363, 372, 374, 386, 388, 417, 419, 432, 437, 439, 463, 710, 729, 742, 760, 790, 796, 803, 817, 827, 832, 832, 848, 862, 863, 864, 906], "ζ = 1/4*": [37, 45, 74, 75, 80, 86, 92, 98, 104, 109, 118, 120, 129, 130, 136, 140, 144, 145, 155, 160, 164, 171, 174, 177, 185, 196, 203, 206, 206, 226, 227, 233, 233, 244, 254, 266, 270, 293, 293, 300, 307, 329, 341, 354, 357, 363, 365, 373, 383, 386, 401, 401, 435, 435, 440, 476, 712, 719, 737, 763, 782, 793, 811, 816, 825, 831, 834, 838, 852, 857, 880, 921], "ζ = 1/2": [59, 69, 71, 80, 86, 87, 102, 102, 115, 118, 120, 126, 127, 129, 137, 150, 151, 152, 156, 160, 168, 176, 179, 179, 193, 196, 196, 202, 212, 222, 224, 230, 236, 242, 244, 259, 277, 287, 302, 305, 310, 324, 348, 354, 360, 361, 363, 365, 380, 382, 388, 391, 435, 437, 441, 484, 701, 730, 730, 771, 779, 790, 794, 819, 821, 826, 828, 842, 845, 862, 888, 932]}, "(0, ζ, 0)": {"ζ = 0": [0, 0, 0, 67, 74, 79, 88, 92, 97, 102, 104, 113, 118, 126, 132, 132, 144, 151, 156, 156, 161, 166, 168, 180, 188, 200, 200, 210, 210, 215, 230, 231, 242, 246, 252, 256, 282, 287, 291, 303, 320, 330, 333, 351, 359, 363, 372, 373, 388, 392, 412, 417, 428, 432, 437, 465, 729, 740, 760, 786, 790, 793, 817, 817, 827, 832, 838, 839, 848, 862, 864, 865], "ζ = 1/4*": [26, 34, 63, 70, 72, 76, 87, 96, 100, 101, 102, 110, 123, 126, 132, 136, 140, 142, 152, 159, 161, 163, 176, 186, 190, 198, 199, 205, 212, 216, 228, 234, 237, 248, 250, 255, 278, 278, 305, 311, 321, 328, 336, 352, 359, 365, 366, 373, 384, 400, 400, 418, 430, 433, 443, 461, 729, 734, 770, 787, 795, 796, 812, 815, 829, 837, 838, 841, 849, 860, 863, 864], "ζ = 1/2": [50, 50, 63, 63, 76, 76, 101, 101, 103, 103, 107, 107, 121, 121, 135, 135, 144, 144, 148, 148, 161, 161, 183, 183, 195, 195, 204, 204, 213, 213, 227, 227, 245, 245, 250, 250, 274, 274, 317, 317, 324, 324, 346, 346, 358, 358, 374, 374, 384, 384, 412, 412, 433, 433, 452, 452, 729, 729, 782, 782, 801, 801, 808, 808, 834, 834, 842, 842, 851, 851, 864, 864]}, "(0, 0, ζ)": {"ζ = 0": [0, 0, 0, 67, 74, 79, 88, 92, 97, 102, 104, 113, 118, 129, 132, 140, 144, 151, 156, 156, 161, 164, 168, 180, 188, 200, 200, 200, 210, 223, 230, 231, 242, 247, 250, 256, 275, 291, 291, 292, 303, 330, 333, 356, 363, 363, 372, 379, 386, 388, 417, 422, 432, 437, 438, 463, 710, 729, 744, 760, 790, 803, 813, 817, 827, 832, 839, 848, 862, 863, 864, 874], "ζ = 1/4*": [28, 32, 62, 62, 73, 75, 86, 92, 93, 101, 104, 117, 127, 131, 134, 143, 148, 151, 152, 158, 162, 169, 170, 181, 190, 193, 201, 201, 208, 219, 227, 229, 238, 239, 246, 251, 280, 287, 291, 297, 302, 330, 337, 353, 363, 367, 370, 383, 389, 390, 416, 416, 434, 435, 441, 459, 705, 714, 757, 764, 794, 802, 809, 819, 825, 829, 843, 845, 858, 858, 877, 881], "ζ = 1/2": [49, 49, 62, 62, 78, 78, 84, 84, 101, 101, 112, 112, 136, 136, 139, 139, 149, 149, 157, 157, 170, 170, 174, 174, 192, 192, 198, 198, 208, 208, 232, 232, 233, 233, 242, 242, 284, 284, 297, 297, 312, 312, 343, 343, 375, 375, 378, 378, 388, 388, 414, 414, 433, 433, 451, 451, 703, 703, 766, 766, 801, 801, 809, 809, 826, 826, 850, 850, 854, 854, 885, 885]}}, "density_of_states": {"bin_width_cm-1": 50, "percent_of_modes": [1, 10, 13, 12, 12, 5, 7, 10, 5, 2, 0, 0, 0, 0, 3, 5, 9, 4, 1]}, "mean_frequency_cm-1": 359, "mean_frequency_by_element_cm-1": {"La": 121, "Cr": 389, "O": 411}, "debye_temperature_of_the_mean_frequency_K": 689, "widest_gap_cm-1": 213, "branch_groups": [{"branches": 56, "range_cm-1": [0, 484], "kinetic_energy_percent": {"O": 63, "La": 21, "Cr": 15}}, {"branches": 16, "range_cm-1": [697, 932], "kinetic_energy_percent": {"O": 78, "Cr": 22}}], "zero_point_energy_meV_per_atom": 66.8, "vibrational_free_energy_meV_per_atom": {"50 K": 67, "100 K": 65, "200 K": 53, "298 K": 34, "600 K": -59, "1000 K": -239}, "vibrational_entropy_J_per_K_mol_atoms": {"50 K": 1.8, "100 K": 6.3, "200 K": 15.0, "298 K": 22.0, "600 K": 36.8, "1000 K": 48.8}, "isochoric_heat_capacity_J_per_K_mol_atoms": {"50 K": 3.9, "100 K": 9.5, "200 K": 15.7, "298 K": 19.0, "600 K": 22.9, "1000 K": 24.1}, "isochoric_specific_heat_at_298_K_J_per_g_K": 0.447, "mean_on_site_force_constant_N_per_m": {"La": 151, "Cr": 710, "O": 222}, "rms_displacement_along_one_axis_at_298_K_Å": {"La": 0.08, "Cr": 0.075, "O": 0.104}, "rms_displacement_along_one_axis_at_0_K_Å": {"La": 0.035, "Cr": 0.039, "O": 0.063}, "rms_displacement_by_axis_at_298_K_Å": {"La": {"a": 0.078, "b": 0.077, "c": 0.08}, "Cr": {"a": 0.067, "b": 0.077, "c": 0.076}, "O": {"a": 0.098, "b": 0.107, "c": 0.102}}}, "structure": {"cell": {"a": 6.687, "b": 7.224, "c": 8.348, "beta": 125.25}, "sites": [["La", "4e", 0.1793, 0.1566, 0.2819], ["Cr", "4e", 0.3101, 0.6659, 0.1962], ["O", "4e", 0.1005, 0.661, 0.6081], ["O", "4e", 0.181, 0.0004, 0.7543], ["O", "4e", 0.342, 0.6146, 0.0143], ["O", "4e", 0.3949, 0.2104, 0.1212]], "relaxed_in": "r²SCAN+U (U = 1 eV on Cr)", "starting_structure": "a calculated one from the Materials Project"}, "ground_state": {"method": "r²SCAN+U", "program": "dft", "energy_above_hull_meV_per_atom": 0, "magnetic_order": "ferromagnetic", "kind_of_order_is_decided_in_this_method": false}, "notes_on_the_results": {"notes": ["The zone's boundary is listed only where a wave doubles the cell. The softest mode there has 63% of its kinetic energy on La, 22% on O and 15% on Cr, and moves the atoms mostly along a.", "The forces are those of its calculated ferromagnetic order at 0 K.", "The remaining notes are on the crystal's structure and ground state.", "The magnetic order is undecided, since the lowest states are too close to rank with confidence.", "In our tests on oxides of tetravalent or pentavalent Cr, so narrow a gap in r²SCAN with a U was typically a quarter of HSE06's. So it may be several times too narrow, though the only one that we could set against measurement was too wide."]}, "run_times": {"this_property": ["r²SCAN+U single point, 163 runs (spin-polarised): from 59 s (24 atoms, 192 k-points) to 9.1 min (48 atoms, 96 k-points) on 16 vCPUs, summing to 12 h.", "PBEsol+U single point, 4 runs (24 atoms, spin-polarised): from 13 s (16 k-points, light settings) to 33 s (36 k-points) on 4 vCPUs (AMD EPYC), summing to 94 s.", "PBEsol+U single point, 2 runs (24 atoms, spin-polarised): 24 s (126 k-points) and 25 s (128 k-points) on 16 vCPUs (AMD EPYC).", "PBEsol+U search for the lowest filling of the orbitals, 2 runs (24 atoms, 8 k-points, spin-polarised, light settings): 16 s to 4.8 min each on 4 vCPUs (AMD EPYC).", "PBEsol+U relaxation (24 atoms, 60 k-points, spin-polarised, 6 steps): 28 s on 16 vCPUs (AMD EPYC).", "PBEsol+U single point with band energies, 2 runs (24 atoms, 126 k-points, spin-polarised): 29 s (bands at 41 k-points) and 52 s (bands at 140 k-points) on 16 vCPUs (AMD EPYC).", "PBEsol+U DFPT permittivity and Born charges with their ground state (24 atoms, 126 k-points, further k-points of its own for the field's response, spin-polarised): 3.6 min on 16 vCPUs (AMD EPYC).", "phonopy, phonon spectrum and thermal properties from given force constants (24 atoms): 14 s on 4 vCPUs (Intel Xeon).", "phonopy, phonon density of states from given force constants (24 atoms): 4 s on 4 vCPUs (Intel Xeon).", "phonopy, phonon dispersion from given force constants (24 atoms): 2 s on 4 vCPUs (Intel Xeon).", "Together these used 197 vCPU-hours."]}}